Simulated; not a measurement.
{"formula": "LaAlO3", "space_group": "Pm-3m", "property": "electronic permittivity and Born charges", "method": {"name": "HSE06 perturbation theory, with the ions held, on the structure from r²SCAN", "program": "dft", "known_error": "In our tests of HSE06 on 19 crystals without moments, the electronic permittivity was typically 2% from the measured one, and at worst 35% too low."}, "notes": ["The indices and the reflectance, at normal incidence, hold well below the gap and above the vibrations, and the polarisability is by Clausius and Mossotti's relation.", "Tensors have x along a and y in the plane of a and b, and a Born tensor is that of the atom at its site's listed position, with a row for each direction of the field.", "The structure's stability wasn't tested in HSE06.", "The remaining notes are on the crystal's structure and ground state.", "A measured crystal that otherwise matches it is reported with a distortion to a lower symmetry, which the calculated one lacks.", "The gap in r²SCAN is typically 20 to 30% too narrow, by our tests."], "structure": {"cell": {"a": 3.787}, "sites": [["La", "1a", 0, 0, 0], ["Al", "1b", 0.5, 0.5, 0.5], ["O", "3c", 0, 0.5, 0.5]], "relaxed_in": "r²SCAN", "starting_structure": "a calculated one from the Materials Project"}, "values": {"electronic_permittivity": 4.22, "refractive_index": 2.05, "principal_refractive_indices": [2.054, 2.054, 2.054], "birefringence": 0.0, "reflectance_below_the_gap": 0.119, "electronic_polarisability_Å3_per_formula_unit": 6.71, "electronic_permittivity_tensor": [[4.22, 0, 0], [0, 4.22, 0], [0, 0, 4.22]], "born_charges_e": [{"site": "La", "mean": 4.41}, {"site": "Al", "mean": 2.94}, {"site": "O", "mean": -2.45, "tensor": [[-2.46, 0, 0], [0, -2.45, 0], [0, 0, -2.45]]}]}, "measured": ["The measured refractive index is 2, for light of 1,240 nm, by spectroscopic ellipsometry, on a single crystal, for the crystal whose published structure has space group R-3c (Nepomniashchaia et al., Optical Materials Express, 2022).", "An index that is measured with visible or near-infrared light lies above its long-wavelength limit, and the more so the nearer the light is to the gap.", "Measured on LaAlO3 (perovskite, R-3c): electronic permittivity 4.51 (single crystal, FTIR reflectivity with factorized TO-LO fit).", "Measured on LaAlO3 (phase not stated): electronic permittivity 4.", "Measured on LaAlO3 (R-3c): refractive index 2 (single crystal, at 611 nm).", "Measured on LaAlO3 (phase not stated): refractive index 4.98 (at 299792 nm, at 1 THz)."], "ground_state": {"method": "r²SCAN", "program": "dft", "energy_above_hull_meV_per_atom": 0, "magnetic_order": "none"}, "run_times": {"this_property": ["HSE06 single point (5 atoms, 54 k-points): 5 s on 16 vCPUs (Intel Xeon).", "HSE06 DFPT permittivity and Born charges with their ground state (5 atoms, 54 k-points, 96-point k-mesh for the field's response in a reduced basis, 4×4×4 k-mesh for the exact exchange in that response): 2.5 min on 16 vCPUs (Intel Xeon).", "Together these used 41 vCPU-minutes."]}}